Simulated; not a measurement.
{"formula": "SbICl8", "space_group": "P4_1", "property": "electric field gradients and quadrupole couplings", "method": {"name": "r²SCAN+rVV10", "program": "dft", "known_error": "In our tests on 74 crystals, 83 quadrupole couplings of various elements lay typically 10% from the measured ones, and within 25% four times in five, though small ones can be far off."}, "notes": ["The gradients are for atoms at rest. Vzz is the tensor's principal value of largest size. A coupling is the size of eQVzz/h, for the isotope's tabulated quadrupole moment Q (Stone, IAEA, INDC(NDS)-0833, 2021). A site's number counts its element's sites in the structure's order.", "Spin–orbit coupling is left out, which can move the gradients at and beside Sb and I. In our tests it moved some heavy elements' by next to nothing, and Bi's in Bi₂Se₃ by over half.", "The remaining notes are on the crystal's structure and ground state.", "The gap of a halide in r²SCAN+rVV10 is typically 25 to 35% too narrow, by our tests."], "caution": "Some of these results are doubtful; see the notes after them.", "values": {"sites": {"Sb": {"Vzz_1e21_V_per_m2": -6.74, "asymmetry": 0.42, "isotope": "121Sb", "quadrupole_coupling_size_MHz": 88.5, "highest_NQR_line_MHz": 25.7}, "I": {"Vzz_1e21_V_per_m2": -174, "asymmetry": 0.1, "isotope": "127I", "quadrupole_coupling_size_MHz": 2901, "highest_NQR_line_MHz": 869}, "Cl1": {"Vzz_1e21_V_per_m2": 27.8, "asymmetry": 0.05, "Vzz_axis": "towards a neighbouring Sb", "isotope": "35Cl", "quadrupole_coupling_size_MHz": 54.8, "highest_NQR_line_MHz": 27.4}, "Cl2": {"Vzz_1e21_V_per_m2": 18.7, "asymmetry": 0.77, "Vzz_axis": "at 12° to its shortest bond (to Sb)", "isotope": "35Cl", "quadrupole_coupling_size_MHz": 36.9, "highest_NQR_line_MHz": 20.2}, "Cl3": {"Vzz_1e21_V_per_m2": 26.7, "asymmetry": 0.07, "Vzz_axis": "towards a neighbouring Sb", "isotope": "35Cl", "quadrupole_coupling_size_MHz": 52.8, "highest_NQR_line_MHz": 26.4}, "Cl4": {"Vzz_1e21_V_per_m2": 17.3, "asymmetry": 0.85, "Vzz_axis": "at 15° to its shortest bond (to Sb)", "isotope": "35Cl", "quadrupole_coupling_size_MHz": 34.2, "highest_NQR_line_MHz": 19.0}, "Cl5": {"Vzz_1e21_V_per_m2": 27.7, "asymmetry": 0.04, "Vzz_axis": "towards a neighbouring Sb", "isotope": "35Cl", "quadrupole_coupling_size_MHz": 54.6, "highest_NQR_line_MHz": 27.3}, "Cl6": {"Vzz_1e21_V_per_m2": 35.9, "asymmetry": 0.17, "Vzz_axis": "towards a neighbouring I", "isotope": "35Cl", "quadrupole_coupling_size_MHz": 71.0, "highest_NQR_line_MHz": 35.7}, "Cl7": {"Vzz_1e21_V_per_m2": 26.1, "asymmetry": 0.06, "Vzz_axis": "towards a neighbouring Sb", "isotope": "35Cl", "quadrupole_coupling_size_MHz": 51.7, "highest_NQR_line_MHz": 25.8}, "Cl8": {"Vzz_1e21_V_per_m2": 37.3, "asymmetry": 0.16, "Vzz_axis": "towards a neighbouring I", "isotope": "35Cl", "quadrupole_coupling_size_MHz": 73.7, "highest_NQR_line_MHz": 37.0}}}, "structure": {"cell": {"a": 6.93, "c": 23.798}, "sites": [["Sb", "4a", -0.0028, 0.248, 0], ["I", "4a", 0.1402, 0.2382, 0.3792], ["Cl", "4a", 0.0621, 0.1985, 0.81], ["Cl", "4a", 0.0602, 0.1109, 0.208], ["Cl", "4a", 0.0898, 0.4655, 0.5464], ["Cl", "4a", 0.1979, 0.7266, 0.8171], ["Cl", "4a", 0.228, 0.4078, 0.9438], ["Cl", "4a", 0.2113, 0.587, 0.1872], ["Cl", "4a", 0.246, 0.7268, 0.4316], ["Cl", "4a", 0.3015, 0.4216, 0.3111]], "relaxed_in": "r²SCAN+rVV10", "starting_structure": "a measured one from the Crystallography Open Database"}, "ground_state": {"method": "r²SCAN+rVV10", "program": "dft", "energy_above_hull_meV_per_atom": 0, "magnetic_order": "none"}, "notes_on_the_results": {"notes": ["By Löwdin's projections, Cl1's p orbital along the axis of Vzz holds 1.48 electrons, and the two across it 1.95 each on average; Cl6's p orbital along the axis of Vzz holds 1.34 electrons, and the two across it 1.95 each on average; Cl8's p orbital along the axis of Vzz holds 1.32 electrons, and the two across it 1.95 each on average. These counts move charge from anions to cations, so they compare only between sites with like neighbours, and to about 0.03 electron. In our tests such counts followed large changes of a gradient, but not always those of about 10%.", "Where the asymmetry is near 1, Vzz's sign and axis say little."]}, "run_times": {"this_property": ["r²SCAN+rVV10 single point with electric field gradients (40 atoms, 32 k-points): 37 s on 16 vCPUs (Intel Xeon).", "r²SCAN+rVV10 single point (40 atoms, 32 k-points): 67 s on 16 vCPUs (Intel Xeon).", "Together these used 28 vCPU-minutes."]}}